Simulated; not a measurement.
{"property": "formation energy and charge levels of a defect in a 2D semiconductor or insulator", "host": "monolayer MoSe₂ (2H)", "formula": "MoSe2", "defect": "Sb on a site of Se", "symbol": "Sb_Se", "series": ["Atoms on a site of Se, in monolayer MoSe₂, with what is put in changing", "Monolayers with Sb on the site of an anion, with the host changing"], "method": "Plane-wave PAW DFT in our DFT code, on a free-standing monolayer that repeats only in its plane, with no symmetry and no vibrations. r²SCAN+rVV10 made 61 rough relaxations in a cell of 48 sites at one k-point, from different sites, remade bonds, random moves and net spins, and from the lowest neutral shapes among 120 relaxations in the learned potential PET-MAD and in another. r²SCAN+rVV10 relaxed the lowest few at each charge in the main cell of 108 sites at Γ, and HSE06, which has no dispersion here, relaxed the lowest few of those, and each charge's shape at the next. r²SCAN+rVV10 also tried HSE06's lowest. rev-vdW-DF2 relaxed only r²SCAN+rVV10's lowest, or failing that HSE06's. Each of these three functionals has its own lattice, which is held. Forces were brought under 0.025 eV/Å. The charges from −2 to +2 were tried. The screened hybrid is a single point on HSE06's structure. It is r²SCAN with a share of exact exchange that follows the sheet's calculated screening, from 6% at short range to 100% at long range. Spin–orbit coupling is only in the values that name it, which are single points with any moment along the normal. Each listed charge's lowest state in the main cell was tested by our DFT code's search for lower electronic states. A charged cell is corrected to a lone defect by our own form of the dielectric-slab correction (after Komsa and others, Phys. Rev. X 4, 031044), with r²SCAN+rVV10's static polarisabilities and the far atoms' potentials.", "lab_check_and_known_error": "This kind missed its lab check for levels, sites and ionisation energies, and passed it for the type of doping. The levels were measured by tunnelling in Mo and W dichalcogenides on substrates, while these sheets are free, and are themselves uncertain by 0.1 to 0.35 eV. With spin–orbit shifts added, HSE06's one-electron levels missed 21 measured depths by 0.30 eV on average (14% of the gap, against a mark of 10%), mostly by being shallower, and ordered 87% of clearly different pairs rightly. Its charge transition levels missed 12 by 0.29 eV (15%), the screened hybrid's by 0.27 (14%), and both ordered only 55% rightly. HSE06 had the measured type of doping in 24 of 26 cases, and the site, shape or spin in 10 of 14, some of them measured on thicker crystals, and two hosts' ionisation energies missed by 3% on average. Before doubtful measurements were set aside those were 25 of 29, 10 of 15 and, for three hosts, 6%. No formation energy was checked against a measurement. In r²SCAN+rVV10, and mostly in Mo and W dichalcogenides, a cell about twice as large moved formation energies and levels by 0.02 eV on average (under 1% of the mean energy or gap), though a shallow carrier's can move by 0.2. In that functional VASP repeated 49 formation energies to 0.02 eV on average (0.7% of their mean size), and 99 levels to under 0.01 eV (0.3% of the gap). In 59 cases from across this kind, a search with three times the starts found an HSE06 state that was over 0.1 eV lower (4% of a typical gap) at 10 of 195 charges, by up to 0.85 eV, though at none in a Mo or W dichalcogenide.", "definitions": "A defect counts as named while its guests stay near their sites and no other atom leaves its own by most of a bond. Other defects of the same atoms, such as swaps, weren't searched in full. Charge transition levels are thermodynamic, between the lowest shapes and spins found at each charge, and include the weakly screened energy of charging a sheet in vacuum. Of the band gaps, only the screened hybrid's and G₀W₀'s have that energy too, so a level just beyond another method's edge (a negative depth) can be inside a free sheet's gap. The screened hybrid's depths can be a few tenths of an eV too large, as its gap is mostly wider than G₀W₀'s and lacks spin–orbit coupling. A substrate or a dielectric would narrow the gap, and make donors and acceptors shallower. A carrier spreads over the cell if its mean weight on the outer half of the atoms is over 60% of that on all. A charge that is only such a carrier isn't counted, and a method that doesn't hold a charge has no value for its levels. A defect that is positive at mid-gap acts as a donor, and one that is negative as an acceptor, while a neutral one may still be a deep trap. There two charges are given where a level lies within 0.1 eV, and a neutral defect's spread carrier counts as given up. The screening length is 2π times the in-plane polarisability. One-electron levels are Kohn–Sham eigenvalues above that method's valence band, aligned by the far atoms with no charge correction. They're among the ten bands on either side of the last filled one, less those that spread over the cell. Without spin or spin–orbit coupling each holds two electrons. HSE06's solid reservoirs have r²SCAN+rVV10's cells, which are scaled to its own minimum unless they hold layers, chains or molecules. In a limit that is rich in one of the host's elements, the monolayer sets the other's, and no further compound is considered. A method in which the monolayer is unstable against its elements has no such limits. Heights count from the bent sheet, and nearest atoms are in Å from the defect's middle, with z along the normal. Moments are Hirshfeld's. A small v is a vacancy.", "notes": ["At the charge +2, HSE06 didn't hold a further hole at the defect.", "At the charge -2, r²SCAN+rVV10 didn't hold a further electron at the defect."], "host_values": {"lattice_constants_Å": {"HSE06": [3.281], "r²SCAN+rVV10": [3.304], "rev-vdW-DF2": [3.304]}, "bonds_in_HSE06_Å": {"Mo–Se": [2.51]}, "band_gap_eV": {"HSE06": 1.98, "screened hybrid": 2.44, "r²SCAN+rVV10": 1.57, "rev-vdW-DF2": 1.49, "r²SCAN+rVV10 with spin–orbit coupling": 1.46, "G₀W₀ from r²SCAN, on HSE06's structure": 2.18}, "valence_band_from_the_vacuum_eV": {"HSE06": -5.72, "screened hybrid": -5.99, "r²SCAN+rVV10": -5.58, "rev-vdW-DF2": -5.53, "r²SCAN+rVV10 with spin–orbit coupling": -5.48}, "static_screening_length_in_r²SCAN+rVV10_Å": 49.5, "carriers_trapped_by_the_perfect_sheet": {"about": "In the same cells and methods, the sheet with no defect was searched for a pair of holes or of electrons that traps itself, from joined atoms and broken bonds, and in HSE06 for a single carrier, from a few distortions. A positive depth means that they are lower trapped than in the band, and a negative one that the state is metastable. No barrier to trapping was calculated, and none of this was checked against a measurement.", "states": [{"carriers": "an electron", "structure_in_HSE06": "No bond is made or broken. The largest moment is 0.53 μB, on Mo.", "transition": "(0/-1)", "below_the_conduction_band_eV": {"HSE06": -0.29, "screened hybrid": -0.07}}]}, "formation_energy_eV_per_formula_unit": {"HSE06": -2.31, "r²SCAN+rVV10": -2.05, "rev-vdW-DF2": -1.85}}, "formation_energy_when_neutral_eV": {"from solid Sb (R-3m) and solid Se (P3_121)": {"HSE06": 2.18, "r²SCAN+rVV10": 2.17, "rev-vdW-DF2": 2.01}, "on the two limits": "They are lower bounds, since a guest's own compounds with the host's elements may form first, which can raise them by several eV.", "Mo-rich, with Sb from solid Sb (R-3m)": {"HSE06": 1.02, "r²SCAN+rVV10": 1.15, "rev-vdW-DF2": 1.09}, "Se-rich, with Sb from solid Sb (R-3m)": {"HSE06": 2.18, "r²SCAN+rVV10": 2.17, "rev-vdW-DF2": 2.01}}, "charge_with_the_Fermi_level_at_mid_gap": {"HSE06": "-1", "screened hybrid": "-1", "r²SCAN+rVV10": "-1", "rev-vdW-DF2": "-1"}, "charges_stable_within_the_gap": {"HSE06": [0, -1], "screened hybrid": [1, 0, -1]}, "charge_transition_levels": [{"transition": "(+1/0)", "from_the_vacuum_eV": {"HSE06": -5.79, "screened hybrid": -5.78, "r²SCAN+rVV10": -5.78, "rev-vdW-DF2": -5.76, "r²SCAN+rVV10 with spin–orbit coupling": -5.78}, "above_the_valence_band_eV": {"HSE06": -0.07, "screened hybrid": 0.21, "r²SCAN+rVV10": -0.2, "rev-vdW-DF2": -0.23, "r²SCAN+rVV10 with spin–orbit coupling": -0.3}, "below_the_conduction_band_eV": {"HSE06": 2.05, "screened hybrid": 2.23, "r²SCAN+rVV10": 1.77, "rev-vdW-DF2": 1.72, "r²SCAN+rVV10 with spin–orbit coupling": 1.76}}, {"transition": "(0/-1)", "from_the_vacuum_eV": {"HSE06": -5.01, "screened hybrid": -4.99, "r²SCAN+rVV10": -5.02, "rev-vdW-DF2": -5.0, "r²SCAN+rVV10 with spin–orbit coupling": -4.99}, "above_the_valence_band_eV": {"HSE06": 0.72, "screened hybrid": 1.0, "r²SCAN+rVV10": 0.56, "rev-vdW-DF2": 0.53, "r²SCAN+rVV10 with spin–orbit coupling": 0.49}, "below_the_conduction_band_eV": {"HSE06": 1.26, "screened hybrid": 1.44, "r²SCAN+rVV10": 1.01, "rev-vdW-DF2": 0.96, "r²SCAN+rVV10 with spin–orbit coupling": 0.97}}], "agreement_of_the_methods": "HSE06, r²SCAN+rVV10 and rev-vdW-DF2 agree on the sign of the formation energy from the elements, and span 0.17 eV, or 8% of the largest. HSE06, screened hybrid, r²SCAN+rVV10 and rev-vdW-DF2 agree on its charge at mid-gap. From the vacuum, the 4 functionals' (+1/0) levels span 0.03 eV, or 2% of HSE06's gap. From the vacuum, the 4 functionals' (0/-1) levels span 0.03 eV, or 2% of HSE06's gap.", "states": [{"charge": 1, "method": "HSE06", "net_spin_μB": 2, "structure": "One Sb lies 0.43 Å outwards from a site of Se, with 3 Mo at 2.80 Å.", "largest_moments_μB": ["Sb 0.31", "Mo 0.31", "Mo 0.30", "Mo 0.30", "Mo 0.07", "Mo 0.07", "Mo 0.07"], "Bader_charges_e": ["Sb +0.23"], "one_electron_levels_in_the_gap_eV": {"HSE06": ["0.49 (×2): down, empty, 54% on Mo, 29% on Se, 17% on Sb"], "r²SCAN+rVV10 with spin–orbit coupling": ["0.05: empty", "0.15: empty"]}, "charge_correction_eV": 0.72, "nearest_atoms": ["Sb 0.00 0.00 2.05", "Mo 0.00 -1.85 -0.04", "Mo 1.60 0.93 -0.04", "Mo -1.61 0.93 -0.04", "Se -1.63 2.82 1.64", "Se 1.63 -2.82 1.64", "Se 1.63 2.82 1.64", "Se -3.26 0.00 1.64", "Se -1.63 -2.82 1.64", "Se 3.26 0.00 1.63", "Se 0.00 0.00 -1.72"], "next_states_found": [{"higher_by_eV": {"HSE06": 0.07}, "net_spin_μB": 0, "structure": "One Sb lies 0.42 Å outwards from a site of Se, with 3 Mo at 2.79 (×2) and 2.81 Å. Its moments are opposed (a broken-symmetry state), so this isn't a true gap between multiplets."}]}, {"charge": 0, "method": "HSE06", "net_spin_μB": 1, "structure": "One Sb lies 0.36 Å outwards from a site of Se, with 3 Mo at 2.75 and 2.77 (×2) Å.", "largest_moments_μB": ["Mo 0.31", "Mo 0.28", "Sb 0.15", "Mo -0.07", "Mo 0.05"], "Bader_charges_e": ["Sb +0.12"], "one_electron_levels_in_the_gap_eV": {"HSE06": ["0.66: down, empty, 54% on Mo, 28% on Se, 18% on Sb"], "r²SCAN+rVV10 with spin–orbit coupling": ["0.24: empty"]}, "nearest_atoms": ["Sb 0.00 0.00 2.00", "Mo -0.08 -1.89 -0.03", "Mo -1.68 0.88 -0.03", "Mo 1.63 0.94 0.00", "Se -1.65 2.79 1.64", "Se 1.59 -2.82 1.64", "Se -3.31 -0.03 1.65", "Se -1.69 -2.85 1.65", "Se 3.27 0.00 1.66", "Se 1.63 2.84 1.66", "Se -0.02 -0.01 -1.65"]}, {"charge": -1, "method": "HSE06", "net_spin_μB": 0, "structure": "One Sb lies 0.30 Å outwards from a site of Se, with 3 Mo at 2.74 Å.", "Bader_charges_e": ["Sb +0.02"], "one_electron_levels_in_the_gap_eV": {"HSE06": ["0.16 (×2): filled, 65% on Mo, 26% on Se, 9% on Sb"], "r²SCAN+rVV10 with spin–orbit coupling": ["0.04 (×2): filled", "0.17 (×2): filled"]}, "charge_correction_eV": 0.73, "nearest_atoms": ["Sb 0.00 0.00 1.96", "Mo -1.66 0.96 0.01", "Mo 0.00 -1.92 0.01", "Mo 1.66 0.96 0.01", "Se 0.00 0.00 -1.60", "Se -3.29 0.00 1.66", "Se -1.64 2.85 1.66", "Se 1.65 -2.85 1.66", "Se 1.64 2.85 1.66", "Se -1.65 -2.85 1.66", "Se 3.29 0.00 1.66"]}], "run_times": ["r²SCAN+rVV10 single point in our DFT code (48 atoms): 16 s on 4 vCPUs (AMD EPYC).", "r²SCAN+rVV10 rough relaxations of the search, up to eight in turn, in our DFT code, 15 runs (48 atoms): 45 to 3,556 s each on 4 vCPUs (AMD EPYC, Intel Xeon).", "relaxations with a learned potential, and not DFT (48 atoms): 6 s on one shared H100.", "relaxations with the learned potential PET-MAD, and not DFT (48 atoms): 91 s on 16 vCPUs (AMD EPYC).", "r²SCAN+rVV10 single point in our DFT code, 5 runs (108 atoms): 37 to 167 s each on 16 vCPUs (AMD EPYC).", "r²SCAN+rVV10 relaxation in our DFT code, 6 runs (108 atoms): 103 to 227 s each on 16 vCPUs (AMD EPYC, Intel Xeon).", "HSE06 single point in our DFT code (108 atoms): 18 s on one H200.", "HSE06 relaxation in our DFT code, 4 runs (108 atoms): 18 to 26 s each on one H200.", "HSE06 relaxation in our DFT code, 2 runs (108 atoms): 17 to 23 s each on one H100.", "HSE06 search for a lower electronic state in our DFT code, 3 runs (108 atoms): 38 to 50 s each on one H200.", "r²SCAN+rVV10 search for a lower electronic state in our DFT code, 4 runs (108 atoms): 310 to 1,993 s each on 16 vCPUs (AMD EPYC, Intel Xeon).", "screened hybrid single point in our DFT code (108 atoms): 23 s on one H200.", "screened hybrid single point with a search for a lower electronic state in our DFT code, 3 runs (108 atoms): 41 to 102 s each on one H200.", "rev-vdW-DF2 single point in our DFT code (108 atoms): 30 s on 16 vCPUs (AMD EPYC).", "rev-vdW-DF2 relaxation with a search for a lower electronic state in our DFT code, 3 runs (108 atoms): 79 to 300 s each on 16 vCPUs (AMD EPYC).", "r²SCAN+rVV10 spin–orbit single point in our DFT code (108 atoms): 14 s on one H200.", "r²SCAN+rVV10 spin–orbit single point with a search for a lower electronic state in our DFT code, 3 runs (108 atoms): 18 to 119 s each on one H200."]}